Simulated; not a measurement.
{"formula": "Zr6VRh5", "space_group": "Immm", "property": "electric field gradients and quadrupole couplings", "method": {"name": "r²SCAN", "program": "dft", "known_error": "In our tests on 74 crystals, none a known magnet or with a U, 83 quadrupole couplings lay typically 10% from the measured ones, but small ones can be far off, and in four salts with nearly degenerate d orbitals Fe's Mössbauer splittings were mostly 1.6 to 3 times too large."}, "notes": ["The gradients are for atoms at rest. Vzz is the tensor's principal value of largest size. A coupling is the size of eQVzz/h, for the isotope's tabulated quadrupole moment Q (Stone, IAEA, INDC(NDS)-0833, 2021). A site's number counts its element's sites in the structure's order.", "The gradients are those of the magnetic state, whose order, uneven filling of the orbitals or slight distortion can give a site a gradient or an asymmetry that the structure's symmetry forbids. Where it makes a site's atoms differ, the largest is given. An NQR line leaves out the hyperfine field of that order, which would split it.", "The remaining notes are on the crystal's structure and ground state.", "r²SCAN can give a metal moments that are too large, or that the real one lacks, and can choose the wrong order."], "caution": "Some of these results are doubtful; see the notes after them.", "structure": {"cell": {"a": 4.639, "b": 6.561, "c": 14.096}, "sites": [["Zr", "4g", 0, 0.2573, 0], ["Zr", "8l", 0, 0.2479, 0.3313], ["V", "2b", 0, 0.5, 0.5], ["Rh", "2c", 0.5, 0.5, 0], ["Rh", "4i", 0, 0, 0.1516], ["Rh", "4j", 0.5, 0, 0.3279]], "relaxed_in": "r²SCAN", "starting_structure": "a calculated one from the Alexandria database"}, "values": {"sites": {"Zr1": {"Vzz_1e21_V_per_m2": -2.75, "asymmetry": 0.22, "isotope": "91Zr", "quadrupole_coupling_size_MHz": 11.7, "highest_NQR_line_MHz": 3.47}, "Zr2": {"Vzz_1e21_V_per_m2": 1.96, "asymmetry": 0.26, "isotope": "91Zr", "quadrupole_coupling_size_MHz": 8.36, "highest_NQR_line_MHz": 2.48}, "V": {"Vzz_1e21_V_per_m2": -0.79, "asymmetry": 0.37, "Vzz_axis": "along c", "isotope": "51V", "quadrupole_coupling_size_MHz": 0.992, "highest_NQR_line_MHz": 0.21}, "Rh1": {"Vzz_1e21_V_per_m2": -6.56, "asymmetry": 0.46}, "Rh2": {"Vzz_1e21_V_per_m2": -4.37, "asymmetry": 0.87}, "Rh3": {"Vzz_1e21_V_per_m2": -1.7, "asymmetry": 0.38}}}, "ground_state": {"method": "r²SCAN", "program": "dft", "energy_above_hull_meV_per_atom": 55, "magnetic_order": "ferromagnetic"}, "notes_on_the_results": {"notes": ["By Löwdin's projections, V's d orbitals hold 3.89 electrons, and dxy + dx²−y² − (dxz + dyz)/2 − dz² is −0.01, with z along the axis of Vzz. These counts move charge from anions to cations, so they compare only between sites with like neighbours, and to about 0.03 electron. A positive imbalance makes Vzz more positive, but uneven p orbitals, which aren't counted, often outweigh it.", "At Zr1, Zr2, Rh1, Rh2 and Rh3, a coarser mesh of k-points may change the gradient by up to a quarter, or by 0.04 × 10²¹ V/m² where it is small.", "Where the asymmetry is near 1, Vzz's sign and axis say little."]}, "run_times": {"this_property": ["r²SCAN single point with electric field gradients, 2 runs (12 atoms, spin-polarised): 22 s (432 k-points) and 1.9 min (960 k-points) on 16 vCPUs.", "r²SCAN single point (12 atoms, 576 k-points, spin-polarised): 2.2 min on 16 vCPUs (Intel Xeon).", "Together these used 71 vCPU-minutes."]}}